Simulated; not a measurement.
{"formula": "HfZrCoCu", "space_group": "Amm2", "property": "electric field gradients and quadrupole couplings", "method": {"name": "r²SCAN", "program": "dft", "known_error": "In our tests on 74 crystals, none a known magnet or with a U, 83 quadrupole couplings lay typically 10% from the measured ones, but small ones can be far off, and in four salts with nearly degenerate d orbitals Fe's Mössbauer splittings were mostly 1.6 to 3 times too large."}, "notes": ["The gradients are for atoms at rest. Vzz is the tensor's principal value of largest size. A coupling is the size of eQVzz/h, for the isotope's tabulated quadrupole moment Q (Stone, IAEA, INDC(NDS)-0833, 2021).", "Spin–orbit coupling is left out, which can move the gradients at and beside Hf. In our tests it moved some heavy elements' by next to nothing, and Bi's in Bi₂Se₃ by over half.", "The gradients are those of the magnetic state, whose order, uneven filling of the orbitals or slight distortion can give a site a gradient or an asymmetry that the structure's symmetry forbids. Where it makes a site's atoms differ, the largest is given. An NQR line leaves out the hyperfine field of that order, which would split it.", "The remaining notes are on the crystal's structure and ground state.", "r²SCAN puts the magnetic metals Cr, Fe and Co too low in energy beside many of their compounds, so one that has been made can seem unstable, most of all where that element is among its competing phases.", "r²SCAN can give a metal moments that are too large, or that the real one lacks, and can choose the wrong order."], "caution": "Some of these results are doubtful; see the notes after them.", "values": {"sites": {"Hf": {"Vzz_1e21_V_per_m2": 3.0, "asymmetry": 0.63, "isotope": "177Hf", "quadrupole_coupling_size_MHz": 244, "highest_NQR_line_MHz": 50.2}, "Zr": {"Vzz_1e21_V_per_m2": -4.35, "asymmetry": 0.43, "isotope": "91Zr", "quadrupole_coupling_size_MHz": 18.5, "highest_NQR_line_MHz": 5.37}, "Co": {"Vzz_1e21_V_per_m2": 4.87, "asymmetry": 0.13, "isotope": "59Co", "quadrupole_coupling_size_MHz": 49.4, "highest_NQR_line_MHz": 10.6}, "Cu": {"Vzz_1e21_V_per_m2": 5.74, "asymmetry": 0.05, "Vzz_axis": "along b", "isotope": "63Cu", "quadrupole_coupling_size_MHz": 30.5, "highest_NQR_line_MHz": 15.3}}}, "structure": {"cell": {"a": 4.16, "b": 3.224, "c": 9.947}, "sites": [["Hf", "2a", 0, 0, 0], ["Zr", "2b", 0.5, 0, 0.2829], ["Co", "2b", 0.5, 0, 0.5564], ["Cu", "2a", 0, 0, 0.7199]], "relaxed_in": "r²SCAN", "starting_structure": "a calculated one from the Alexandria database"}, "ground_state": {"method": "r²SCAN", "program": "dft", "energy_above_hull_meV_per_atom": 79, "magnetic_order": "antiferromagnetic"}, "notes_on_the_results": {"notes": ["By Löwdin's projections, Cu's d orbitals hold 9.60 electrons, and dxy + dx²−y² − (dxz + dyz)/2 − dz² is −0.02, with z along the axis of Vzz. These counts move charge from anions to cations, so they compare only between sites with like neighbours, and to about 0.03 electron. A positive imbalance makes Vzz more positive, but uneven p orbitals, which aren't counted, often outweigh it.", "At Hf, Zr and Co, a coarser mesh of k-points may change the gradient by up to a quarter, or by 0.04 × 10²¹ V/m² where it is small."]}, "run_times": {"this_property": ["r²SCAN single point with electric field gradients, 2 runs (8 atoms, spin-polarised): 83 s (1,500 k-points) and 2.4 min (3,000 k-points) on 16 vCPUs (AMD EPYC).", "r²SCAN single point (8 atoms, 1,728 k-points, spin-polarised): 1.9 min on 16 vCPUs (AMD EPYC).", "Together these used 90 vCPU-minutes."]}}